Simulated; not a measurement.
{"series": "the O 1s line of O that is bonded to two Si and one Ti at an interface, from that of the amorphous SiO₂ there, by the stack", "what_changes": "the stack, and the atom's own place and strain", "about": "These values are gathered from the members' own records, and the series may have further members that aren't given here. A pair of members is compared in the methods that have both. The methods disagree on it if two put it in opposite orders, each by more than any stated margin, and it's otherwise too close to tell if one is within that margin. Signs are counted likewise. A percentage is null where the mean size is within the margin. Agreement between methods doesn't show that they're right.", "quantities": [{"quantity": "its shift, in eV", "methods_and_checks": ["XPS binding energies by ΔSCF in VASP 6.6.1, with plane waves to 420 eV and PAW potentials, in the meta-GGA r²SCAN, the meta-GGA LAK and the GGA PBEsol, each self-consistent. A binding energy is the total energy with one core electron taken from one atom, less the ground state's, with the atoms held. The valence electrons relax about the hole. The hole is spherical and has no spin, and the other core electrons are frozen, so there are no multiplets, spin–orbit splittings, satellites or widths. The structures were relaxed beforehand in our DFT code's r²SCAN. The runs have the one k-point (¼, ¼, 0), 0.2 eV of Gaussian smearing and no spin. The electron goes to the Fermi level, so the cell stays neutral. The hole's periodic images are removed by this study's own model of a Gaussian charge between grounded plates, with the oxide's calculated optical permittivity. The metal's electrons screen the hole, partly on its own atom, whose gain is counted in the bands within about 1 eV of the Fermi level. Holes are made only in the metal and within about 5.5 Å of it, since in so small a cell a further one and its images can pull the oxide's conduction band down to the Fermi level. Each binding energy is calculated as a difference from the same line in a gas, and put on an absolute scale by the measured O 1s at 539.9 eV in H₂O (as given in Huang, J. Chem. Theory Comput., 20, 7990, 2024). A shift uses no measured value. Against measurements, this study's HSE06 values (r²SCAN's at metals) were off on average by 0.32 eV (28.4%) in 55 shifts of atoms at interfaces or defects (with the right sign in 50 of the 51 of 0.3 eV or more), 0.33 eV (12.1%) in 16 shifts between layers (with the right sign in 16 of the 16 of 0.3 eV or more) and 0.42 eV (42% of a typical shift of 1 eV) in 38 lines counted from another element's or from a metal's Fermi level. Our marks are 25% with nine right signs in ten for each of the first two groups, and 0.5 eV for the third. By those, the first misses. Without GeO₂'s values, whose miss led us to change Ge's PAW file, the first group was 0.29 eV (26.6%) off, and the first misses. 49 more measured values have no calculated one. A measured peak's assignment to a bonding is itself often inferred, and some were measured on another shell, as Ga's and Ge's 3d. Of the shifts in the first two groups, O's 12 were 0.50 eV (32.1%) off. As a test of the frozen core, HSE06's shifts between gas molecules were set against all-electron ΔSCF in PySCF: O 1s was, on average over 15 shifts, 0.02 eV (1%) off. Each value is one atom's, in one small model, and atoms of one bonding differ by a few tenths of an eV in a glass. The core is frozen but for the hole."], "members": [{"member": "O209 in a stack of amorphous SiO₂ between TiN(001) electrodes with 1.7 more O per nm², 2.4 Å into the amorphous SiO₂ from the electrode's outer plane at interface 1", "note": "At a gate the oxide's mean line has the screening of up to three holes, which the metal screens unevenly, so it's uncertain by a few tenths of an eV.", "r²SCAN": 0.69, "LAK": 0.72, "PBEsol": 0.66}, {"member": "O244 in a stack of amorphous SiO₂ between TiN(001) electrodes with 1.7 more O per nm², 2.1 Å into the amorphous SiO₂ from the electrode's outer plane at interface 2", "note": "At a gate the oxide's mean line has the screening of up to three holes, which the metal screens unevenly, so it's uncertain by a few tenths of an eV.", "r²SCAN": -0.01, "LAK": 0.01, "PBEsol": -0.02}], "agreement": {"margin": 0.1, "all methods": {"on_each_member's_sign": {"agree": 1, "disagree": 0, "too_close_to_tell": 1}, "on_each_pair's_order": {"agree": 1, "disagree": 0}}, "LAK against r²SCAN": {"on_each_member's_sign": {"agree": 1, "disagree": 0, "too_close_to_tell": 1}, "on_each_pair's_order": {"agree": 1, "disagree": 0}, "mean_difference": 0.025, "mean_absolute_difference_as_percent_of_the_mean_size": 7.1, "mean_absolute_difference_in_changes_between_members_as_percent_of_their_mean_size": 1.4}, "PBEsol against r²SCAN": {"on_each_member's_sign": {"agree": 1, "disagree": 0, "too_close_to_tell": 1}, "on_each_pair's_order": {"agree": 1, "disagree": 0}, "mean_difference": -0.02, "mean_absolute_difference_as_percent_of_the_mean_size": 5.7, "mean_absolute_difference_in_changes_between_members_as_percent_of_their_mean_size": 2.9}}}]}